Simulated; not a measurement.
{"formula": "V2O5", "space_group": "C2/m", "property": "Bader charges", "method": {"name": "r²SCAN+rVV10, with Bader's analysis of the density", "program": "our DFT code", "known_error": "In our tests on over 100 crystals, our DFT code's and VASP's mean charges of an element differed by 0.01 e in the median, and by about 0.3 e at most, in perchlorates, where our DFT code's match a calculation with all the electrons."}, "notes": ["Sites are numbered by element in the order of the structure's list, and are given only where an element's atoms differ by 0.05 e or more.", "A Bader charge is not an oxidation state: in a salt it's usually smaller, and in an alloy it also counts how the atoms share the space.", "Our own script averages the atoms' charges, and gives any maximum of the density on a bond between two like atoms of a non-metal or metalloid to those atoms.", "The remaining notes are on the crystal's structure and ground state.", "The gap in r²SCAN+rVV10 is typically 20 to 30% too narrow, by our tests."], "caution": "The crystal's structure or ground state is in some doubt; see the notes after the results.", "structure": {"cell": {"a": 11.509, "b": 3.539, "c": 4.241, "beta": 90.38}, "sites": [["V", "4i", 0.1483, 0, 0.1091], ["O", "2a", 0, 0, 0], ["O", "4i", 0.1467, 0, 0.4811], ["O", "4i", 0.3186, 0, 0.9988]], "relaxed_in": "r²SCAN+rVV10", "starting_structure": "a calculated one from the Materials Project"}, "values": {"mean_charges_e": {"V": 2.32, "O": -0.93}, "charges_of_unlike_sites_e": {"O1": -0.98, "O2": -0.74, "O3": -1.09}, "mean_basin_volumes_Å3": {"V": 6.8, "O": 14.3}}, "ground_state": {"method": "r²SCAN+rVV10", "program": "our DFT code", "energy_above_hull_meV_per_atom": 15, "magnetic_order": "none"}, "notes_on_the_results": {"notes": ["The remaining notes are on the crystal's structure and ground state.", "The crystal's relaxation began in space group P-1 with 14 atoms in the primitive cell, and ended within 0.03 Å of the higher symmetry of space group C2/m.", "The crystal lies 15 meV per atom above another structure of this formula, one from our own calculations in space group P4/n."]}, "run_times": {"this_property": ["Our DFT code, r²SCAN+rVV10 single point with Bader charges (7 atoms, 480 k-points): 13 s on 4 vCPUs (AMD EPYC)."]}}